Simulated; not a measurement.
{"material": "amorphous Sn₄₂Zn₄₀Ga₁₈ oxide", "family": "amorphous oxide semiconductors", "design": {"base": "Sn", "second": "Zn", "second_percent": 40, "third": "Ga", "third_percent": 18, "fourth": null, "fourth_percent": 0}, "nominal_atomic_percent": {"Ga": 7.17, "O": 60.16, "Sn": 16.73, "Zn": 15.94}, "method": "One cell of this glass, which learned potentials quenched from the melt and DFT then relaxed. One cell's values scatter about the glass's. Springs kept the hot anions from pairing. So fast a quench leaves more disorder than a real glass has, and the composition may really crystallise or unmix. VASP then calculated the cells in r²SCAN+rVV10 at one k-point, without spin. A cell counts as relaxed if no force is over 0.15 eV/Å. A learned potential proposes how the ions follow a strain or a field, and directions in which it slides are pinned. That can leave one cell's modulus a fifth too high. The moduli are Voigt's averages, an upper bound. Neighbours are counted within 1.32 times the cation's usual distance to its three nearest anions, and their means are over the cations. The mean bond length averages each kind of bond's median. The formation energy is from the elements' crystals and molecules, whose runs had their own cutoff and k-meshes, with no correction. The electrons' responses are plain r²SCAN's. The spectrum is of independent electrons on a finer mesh, with the empty bands raised by HSE06's shift. Tauc's line is fitted where α is 30,000 to 200,000 per cm, and no gap is given where it ends well below the cells' lowest transitions. The index is at 633 nm, from ε∞ in a finite field, with that spectrum's dispersion.", "check_against_measurements": {"summary": "Against measurements on dense films and bulk glasses of oxides and oxynitrides, this method's mean error, and its root-mean-square error in a change, were: density 1% low and 5% (45 cases); Young's modulus 18% low and 21% (29 cases); index 1% high and 3% (34 cases); dielectric constant κ 3% low and 37% (76 cases); Tauc gap 13% low and 23% (31 cases, and 1 with no value). Over amorphous materials of all sorts, they were 1% high and 2% for 50 bond lengths, and 1% high and 13% for 53 coordination numbers. No formation energy or thermal conductivity was compared.", "properties": {"density": {"bar": "met", "least_change_taken_as_resolved": "12%"}, "Young's modulus": {"bar": "missed, with an error in a change of 21% (23% among films), against a bar of 11% and 64% for predicting no change", "least_change_taken_as_resolved": "26%"}, "refractive index": {"bar": "missed, with an error in a change of 4.1% among films, against a bar of 3.5% and 19% for predicting no change", "least_change_taken_as_resolved": "7%"}, "dielectric constant κ": {"bar": "missed, with an error in a change of 37% (45% among films), against a bar of 15% and 90% for predicting no change", "least_change_taken_as_resolved": "57%"}, "mean bond length": {"bar": "missed, with an error in a change of 2.7% among films, against a bar of 2% and 22% for predicting no change", "least_change_taken_as_resolved": "4%"}, "mean coordination number": {"bar": "missed, with an error in a change of 13% (15% among films), against a bar of 10% and 69% for predicting no change", "least_change_taken_as_resolved": "17%"}}}, "atoms_in_the_cell": {"Ga": 8, "O": 62, "Sn": 17, "Zn": 16}, "density_g_per_cm3": 6.107, "youngs_modulus_gpa": 122.417, "mean_coordination": 5.024, "mean_bond_length_angstrom": 2.014, "formation_energy_ev_per_atom": -1.77, "bulk_modulus_gpa": 119.778, "shear_modulus_gpa": 46.033, "failures": [], "structure_from_the_learned_potential": {"cubic_cell_side_angstrom": 10.808, "positions_angstrom": {"Ga": [[1.822, 6.476, 3.444], [4.821, 1.951, 0.715], [2.154, 8.991, 8.545], [9.95, 6.675, 9.273], [5.77, 6.597, 10.132], [0.631, 4.241, 0.216], [6.47, 2.985, 6.421], [4.614, 7.038, 7.094]], "O": [[5.606, 2.14, 7.956], [2.959, 4.917, 3.664], [8.402, 7.126, 8.389], [5.224, 2.749, 2.318], [3.047, 8.094, 9.898], [8.854, 6.42, 2.604], [4.969, 8.52, 4.477], [8.238, 9.782, 6.677], [8.478, 1.039, 2.865], [1.803, 5.275, 6.425], [7.222, 5.883, 0.108], [8.329, 2.571, 9.664], [6.293, 7.773, 6.84], [10.623, 0.867, 7.981], [0.619, 3.234, 1.689], [9.561, 3.315, 4.182], [7.012, 3.271, 4.632], [5.818, 10.382, 8.29], [10.302, 8.147, 6.052], [3.294, 8.386, 7.151], [6.566, 0.74, 5.114], [10.213, 7.904, 10.626], [3.627, 9.868, 0.862], [4.725, 6.009, 8.681], [3.429, 7.299, 2.407], [8.206, 3.706, 1.825], [0.724, 6.55, 8.339], [5.416, 3.445, 10.522], [8.252, 8.98, 3.931], [4.536, 5.748, 5.792], [2.764, 9.817, 3.239], [10.429, 4.129, 7.296], [3.1, 10.685, 8.789], [5.883, 0.563, 10.802], [0.193, 5.952, 4.321], [8.36, 10.27, 9.355], [8.227, 2.199, 6.784], [2.128, 5.04, 10.215], [3.191, 3.624, 7.806], [8.311, 5.941, 5.188], [4.675, 2.84, 5.482], [4.595, 5.93, 0.554], [6.224, 8.614, 1.556], [10.735, 8.45, 3.042], [1.413, 10.325, 5.941], [5.487, 0.058, 2.684], [0.715, 2.975, 9.446], [1.579, 2.971, 5.054], [1.199, 6.181, 1.625], [6.247, 5.672, 2.987], [2.259, 7.528, 4.895], [0.909, 0.005, 0.074], [3.99, 0.241, 5.503], [9.96, 5.097, 10.31], [2.957, 1.618, 3.218], [5.975, 8.348, 9.711], [3.02, 1.674, 0.387], [8.989, 9.987, 1.18], [0.338, 9.249, 8.498], [0.502, 0.666, 2.819], [9.924, 0.385, 5.02], [6.579, 4.496, 7.498]], "Sn": [[3.211, 4.171, 5.599], [10.073, 9.865, 10.274], [9.727, 10.208, 3.067], [9.664, 2.557, 8.212], [4.538, 9.06, 2.523], [3.028, 9.311, 5.221], [4.977, 3.968, 8.675], [4.917, 1.466, 3.981], [7.997, 4.692, 3.569], [10.291, 10.076, 6.726], [8.363, 1.687, 4.803], [9.504, 7.387, 4.369], [7.327, 8.913, 8.214], [2.79, 6.679, 0.487], [1.413, 4.625, 8.285], [4.657, 9.881, 9.954], [2.185, 0.341, 1.742]], "Zn": [[1.34, 1.067, 4.718], [7.508, 6.107, 6.921], [7.209, 7.037, 1.769], [9.73, 2.518, 2.27], [7.012, 1.145, 9.203], [1.782, 1.277, 9.601], [4.522, 0.649, 7.257], [1.011, 7.027, 6.345], [6.798, 9.528, 5.145], [7.098, 10.49, 1.535], [0.052, 4.248, 5.331], [10.31, 7.175, 1.55], [8.197, 4.213, 10.77], [4.761, 6.447, 3.987], [5.57, 4.517, 1.543], [2.022, 3.325, 2.997]]}}, "structure_relaxed_by_dft": {"cubic_cell_side_angstrom": 10.785, "positions_angstrom": {"Ga": [[1.822, 6.463, 3.422], [4.816, 1.946, 0.721], [2.135, 8.981, 8.516], [9.924, 6.674, 9.249], [5.775, 6.582, 10.108], [0.646, 4.255, 0.24], [6.458, 2.987, 6.424], [4.595, 7.025, 7.077]], "O": [[5.585, 2.137, 7.957], [2.975, 4.908, 3.652], [8.379, 7.133, 8.363], [5.221, 2.74, 2.333], [3.035, 8.093, 9.875], [8.84, 6.393, 2.603], [4.952, 8.489, 4.455], [8.227, 9.782, 6.662], [8.435, 1.018, 2.863], [1.83, 5.281, 6.433], [7.244, 5.894, 0.098], [8.319, 2.559, 9.659], [6.274, 7.776, 6.803], [10.617, 0.873, 7.961], [0.631, 3.211, 1.69], [9.539, 3.287, 4.176], [6.988, 3.262, 4.624], [5.794, 10.365, 8.258], [10.288, 8.133, 6.029], [3.279, 8.376, 7.128], [6.549, 0.722, 5.108], [10.207, 7.895, 10.61], [3.612, 9.861, 0.852], [4.692, 5.999, 8.668], [3.395, 7.292, 2.375], [8.199, 3.68, 1.822], [0.74, 6.551, 8.335], [5.42, 3.442, 10.516], [8.232, 8.944, 3.925], [4.545, 5.715, 5.787], [2.737, 9.79, 3.221], [10.408, 4.13, 7.28], [3.088, 10.68, 8.757], [5.875, 0.558, 10.778], [0.201, 5.927, 4.309], [8.337, 10.26, 9.338], [8.215, 2.194, 6.781], [2.158, 5.019, 10.187], [3.179, 3.597, 7.806], [8.302, 5.912, 5.184], [4.665, 2.823, 5.49], [4.597, 5.915, 0.56], [6.202, 8.597, 1.533], [10.721, 8.423, 3.034], [1.404, 10.306, 5.93], [5.463, 0.055, 2.678], [0.707, 2.973, 9.432], [1.577, 2.972, 5.055], [1.191, 6.127, 1.594], [6.245, 5.66, 2.986], [2.26, 7.508, 4.881], [0.908, 0.008, 0.07], [3.986, 0.231, 5.485], [9.947, 5.088, 10.277], [2.947, 1.611, 3.217], [5.95, 8.333, 9.673], [3.009, 1.688, 0.382], [8.971, 9.968, 1.176], [0.313, 9.226, 8.48], [0.484, 0.67, 2.804], [9.907, 0.383, 5.007], [6.578, 4.495, 7.518]], "Sn": [[3.209, 4.157, 5.593], [10.049, 9.85, 10.253], [9.7, 10.175, 3.063], [9.652, 2.557, 8.207], [4.52, 9.04, 2.504], [3.01, 9.296, 5.2], [4.96, 3.961, 8.672], [4.911, 1.462, 3.981], [7.988, 4.668, 3.56], [10.268, 10.057, 6.713], [8.336, 1.67, 4.801], [9.487, 7.36, 4.363], [7.304, 8.912, 8.188], [2.792, 6.663, 0.467], [1.412, 4.618, 8.277], [4.643, 9.865, 9.924], [2.175, 0.355, 1.731]], "Zn": [[1.32, 1.073, 4.707], [7.486, 6.099, 6.907], [7.2, 7.032, 1.769], [9.725, 2.482, 2.266], [7.0, 1.149, 9.177], [1.774, 1.287, 9.561], [4.485, 0.66, 7.244], [1.018, 7.015, 6.338], [6.754, 9.479, 5.131], [7.081, 10.48, 1.529], [0.035, 4.235, 5.324], [10.287, 7.138, 1.539], [8.183, 4.206, 10.753], [4.76, 6.422, 3.982], [5.546, 4.504, 1.56], [2.027, 3.324, 2.99]]}}, "run_times": ["melt and quench on the learned potential PET-MAD-S 1.6 (with VASP's single points, to correct its pressure), 6 runs (98 to 103 atoms): 2,251 to 4,546 s each on 16 vCPUs (AMD EPYC, Intel Xeon).", "r²SCAN+rVV10 relaxation in VASP, 6 runs (98 to 103 atoms): 616 to 2,287 s each on 16 vCPUs (AMD EPYC, Intel Xeon).", "r²SCAN response to a field in VASP, 4 runs (98 to 103 atoms): 2,578 to 4,474 s each on 16 vCPUs (AMD EPYC).", "r²SCAN+rVV10 force constants in VASP, 4 runs (98 to 103 atoms): 1,512 to 2,835 s each on 16 vCPUs (AMD EPYC, Intel Xeon).", "r²SCAN+rVV10 elastic constants in VASP, 5 runs (98 to 103 atoms): 2,640 to 5,813 s each on 16 vCPUs (AMD EPYC).", "HSE06 levels in VASP, 4 runs (98 to 103 atoms): 232 to 557 s each on 16 vCPUs (AMD EPYC, Intel Xeon).", "r²SCAN optical spectrum in VASP, 4 runs (98 to 103 atoms): 1,780 to 2,518 s each on 16 vCPUs (AMD EPYC, Intel Xeon).", "r²SCAN+rVV10 elastic constants in VASP, with no result: 3,617 s on 16 vCPUs (AMD EPYC)."]}